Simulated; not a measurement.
{"formula": "Tl2PbBr2F2", "space_group": "I4/mmm", "property": "refractive index and optical absorption", "method": {"name": "r²SCAN+rVV10 by independent particles, moved to HSE06's gap, without excitons, local fields, phonons or spin–orbit coupling", "program": "dft", "known_error": "In our tests on 54 crystals with direct gaps over 1.2 eV, it missed the refractive index measured below the gap by 3% on average, while Abbe numbers were about a quarter too high, and absorption near the edge was often only half the measured."}, "notes": ["The onsets share the error of HSE06's gap. In our tests on ten halides of Tl or Pb, HSE06 without spin–orbit coupling missed the measured gap by 0.3 eV on average, either way.", "In our tests on five halides of Tl or Pb, HSE06's gap with the coupling was 0.4 to 1.0 eV narrower than the measured one.", "Coordinates of k are in the reciprocal axes of the conventional cell.", "The remaining notes are on the crystal's structure and ground state.", "Without spin–orbit coupling, the gap in r²SCAN+rVV10 of a halide of Tl or Pb is typically about 10% too narrow.", "With spin–orbit coupling a gap in r²SCAN+rVV10 is usually too narrow, so it needn't be nearer the real one than the gap without."], "caution": "Some of these results are doubtful; see the notes after them.", "values": {"refractive_index_at_long_wavelengths": 2.13, "electronic_permittivity": 4.55, "refractive_index_at_589_nm": 2.23, "refractive_index_at_589_nm_by_polarisation": {"across c": 2.15, "along c": 2.39}, "birefringence_at_long_wavelengths": 0.192, "birefringence_at_589_nm": 0.238, "abbe_number": 15, "onset_of_direct_absorption_at_1_per_μm_eV": 3.77, "onset_above_band_gap_eV": 0.36, "onset_of_direct_absorption_at_10_per_μm_eV": 3.82, "direct_absorption_at_589_nm_per_μm": 0, "efficiency_of_an_ideal_solar_cell_0.5_μm_thick_by_direct_absorption_percent": 0.3}, "structure": {"cell": {"a": 4.744, "c": 16.81}, "sites": [["Tl", "4e", 0, 0, 0.3699], ["Pb", "2a", 0, 0, 0], ["Br", "4e", 0, 0, 0.1803], ["F", "4c", 0, 0.5, 0]], "relaxed_in": "r²SCAN+rVV10", "starting_structure": "a calculated one from the Alexandria database"}, "ground_state": {"method": "r²SCAN+rVV10", "program": "dft", "energy_above_hull_meV_per_atom": 80, "magnetic_order": "none"}, "notes_on_the_results": {"notes": ["Every transition is moved up by 0.58 eV, which makes the least direct gap 3.77 eV, as in HSE06. The band gap in HSE06 is 3.40 eV, and without phonons nothing is absorbed between the two.", "The transition across r²SCAN+rVV10's least direct gap, at the zone-boundary point k = (0.5, 0.5, 0), is allowed: its Kane energy 2|p|²/m is 1.81 eV, as a mean over polarisations (2.7 across c and 0.00 along c).", "Up to 11 eV, the mean ε₂, smoothed by 0.1 eV, has peaks of 6.3 at 5.1 eV, 8.7 at 6.3 eV and 3.0 at 9.5 eV.", "Spin–orbit coupling, which is left out, narrows the least direct gap by 0.66 eV, and may move the onsets by as much. A solar cell's efficiency could be far from this one."]}, "run_times": {"this_property": ["HSE06 single point with band energies (7 atoms, 75 k-points, bands at 4 k-points): 11 s on 16 vCPUs (AMD EPYC).", "r²SCAN+rVV10 single point with independent-particle optics (7 atoms, 100 k-points, 50-point k-mesh for the optics, 69 bands, k·p interpolation between the k-points): 45 s on 4 vCPUs (Intel Xeon).", "r²SCAN+rVV10 single point with independent-particle optics (7 atoms, 100 k-points, 1 k-point for the optics, 16 empty bands): 24 s on 4 vCPUs (Intel Xeon).", "Together these used 7.5 vCPU-minutes."]}}